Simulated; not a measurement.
{"formula": "Zr6PtSn2", "space_group": "P-62m", "property": "electric field gradients and quadrupole couplings", "method": {"name": "r²SCAN", "program": "dft", "known_error": "These runs use's own PAW data, which differ from the ground state's."}, "notes": ["The gradients are for atoms at rest. Vzz is the tensor's principal value of largest size. A coupling is the size of eQVzz/h, for the isotope's tabulated quadrupole moment Q (Stone, IAEA, INDC(NDS)-0833, 2021). A site's number counts its element's sites in the structure's order.", "Spin–orbit coupling is left out, which can move the gradients at and beside Pt and Sn. In our tests it moved some heavy elements' by next to nothing, and Bi's in Bi₂Se₃ by over half.", "We haven't compared a gradient at Pt with measurement, so the known error doesn't cover it."], "caution": "Some of these results are doubtful; see the notes after them.", "values": {"sites": {"Zr1": {"Vzz_1e21_V_per_m2": 5.09, "asymmetry": 0.55, "isotope": "91Zr", "quadrupole_coupling_size_MHz": 21.7, "highest_NQR_line_MHz": 6.17}, "Zr2": {"Vzz_1e21_V_per_m2": -3.66, "asymmetry": 0.75, "isotope": "91Zr", "quadrupole_coupling_size_MHz": 15.6, "highest_NQR_line_MHz": 4.29}, "Pt": {"Vzz_1e21_V_per_m2": 43.5, "asymmetry": 0.0, "Vzz_axis": "along c"}, "Sn": {"Vzz_1e21_V_per_m2": 14.2, "asymmetry": 0.0}}}, "structure": {"cell": {"a": 7.997, "c": 3.6}, "sites": [["Zr", "3f", 0.4013, 0, 0], ["Zr", "3g", 0.7466, 0, 0.5], ["Pt", "1a", 0, 0, 0], ["Sn", "2d", "1/3", "2/3", 0.5]], "relaxed_in": "r²SCAN", "starting_structure": "a calculated one from the Open Quantum Materials Database"}, "ground_state": {"method": "r²SCAN", "program": "dft", "energy_above_hull_meV_per_atom": 0, "magnetic_order": "none"}, "notes_on_the_results": {"notes": ["By Löwdin's projections in the DFT code, Pt's d orbitals hold 8.78 electrons, and dxy + dx²−y² − (dxz + dyz)/2 − dz² is +0.03, with z along the axis of Vzz. These counts move charge from anions to cations, so they compare only between sites with like neighbours, and to about 0.03 electron. A positive imbalance makes Vzz more positive, but uneven p orbitals, which aren't counted, often outweigh it.", "The gradient at Pt is what is left of large parts that cancel.", "At Zr1, Zr2 and Sn, a coarser mesh of k-points may change the gradient by up to a quarter, or by 0.04 × 10²¹ V/m² where it is small."]}, "run_times": {"this_property": ["r²SCAN single point with electric field gradients (9 atoms, 2,783 k-points): 3.0 min on 4 vCPUs (Intel Xeon).", "r²SCAN single point with electric field gradients on a coarser k-mesh as a check (9 atoms, 1,152 k-points): 80 s on 4 vCPUs (Intel Xeon).", "r²SCAN single point (9 atoms, 686 k-points): 35 s on 4 vCPUs (AMD EPYC).", "Together these used 20 vCPU-minutes."]}}